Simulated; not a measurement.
{"formula": "Cs4ScPu3S8", "space_group": "R-3m", "property": "refractive index and optical absorption", "method": {"name": "r²SCAN+rVV10 by independent particles, moved to HSE06's gap, without excitons, local fields, phonons or spin–orbit coupling", "program": "dft", "known_error": "We have no test on magnets, and in our tests on 54 other crystals with direct gaps over 1.2 eV, it missed the refractive index measured below the gap by 3% on average."}, "notes": ["Spin–orbit coupling, which is left out, splits a partly filled f shell, and may change the gap and this spectrum markedly.", "The onsets share the error of HSE06's gap. We have no test on such magnets, and in our tests on four magnetic dioxides of actinides HSE06 missed the measured gap by 0.3 eV on average.", "The remaining notes are on the crystal's structure and ground state.", "A partly filled 5f shell has several states in r²SCAN, and a calculation can end in one that is up to 0.1 eV per atom above the lowest, with another gap and another ranking of the magnetic orders.", "r²SCAN puts the filled 5f levels of plutonium too high and the empty ones too low, so the real gap may be much wider than r²SCAN's.", "With spin–orbit coupling a gap in r²SCAN+rVV10 is usually too narrow, so it needn't be nearer the real one than the gap without.", "r²SCAN+rVV10 can choose the wrong magnetic order, or give one to a crystal that really has none."], "caution": "Some of these results are doubtful; see the notes after them.", "values": {"refractive_index_at_long_wavelengths": 2.28, "electronic_permittivity": 5.19, "refractive_index_at_589_nm": 2.62, "refractive_index_at_589_nm_by_polarisation": {"across c": 2.78, "along c": 2.26}, "birefringence_at_long_wavelengths": 0.207, "birefringence_at_589_nm": 0.512, "abbe_number": null, "onset_of_direct_absorption_at_1_per_μm_eV": 2.01, "onset_above_band_gap_eV": 0.0, "onset_of_direct_absorption_at_10_per_μm_eV": 2.18, "direct_absorption_at_589_nm_per_μm": 4.1, "efficiency_of_an_ideal_solar_cell_0.5_μm_thick_by_direct_absorption_percent": 22.3}, "structure": {"cell": {"a": 8.183, "c": 23.955}, "sites": [["Cs", "3a", 0, 0, 0], ["Cs", "9e", 0.5, 0, 0], ["Sc", "3b", 0, 0, 0.5], ["Pu", "9d", 0.5, 0, 0.5], ["S", "6c", 0, 0, 0.229], ["S", "18h", 0.1587, 0.8413, 0.5598]], "relaxed_in": "r²SCAN+rVV10", "starting_structure": "a calculated one from the Alexandria database"}, "ground_state": {"method": "r²SCAN+rVV10", "program": "dft", "energy_above_hull_meV_per_atom": 9, "magnetic_order": "ferromagnetic", "kind_of_order_is_decided_in_this_method": false}, "notes_on_the_results": {"notes": ["Every transition is moved up by 1.33 eV, which makes the least direct gap 2.01 eV, as in HSE06. That is also its band gap. The calculated cell is nearly 4 copies of a smaller one, whose bands it folds together, so the least direct gap here may be an indirect gap of that smaller cell.", "The transition across r²SCAN+rVV10's least direct gap, at Γ in this cell's folded zone, is weak: its Kane energy 2|p|²/m is 0.14 eV, as a mean over polarisations (0.17 across c and 0.10 along c). Several states lie at each end, and the Kane energy is summed over those at one end. The first transition at that point whose mean Kane energy is 1 eV or more lies 2.12 eV higher.", "The polarisations' onsets lie close together: their spread, from where one reaches 1 per μm to where all do, is 0.01 eV.", "Up to 9 eV, the mean ε₂, smoothed by 0.1 eV, has peaks of 1.5 at 2.2 eV, 3.3 at 3.0 eV and 4.5 at 6.3 eV.", "Light of 589 nm lies above the direct gap, so the index there is the real part of a complex one, which we haven't tested and which can change fast with the wavelength. The mean index doesn't rise from 656 nm to 486, where it is 2.51 and 2.46, so it has no Abbe number.", "Sunlight (AM1.5G) offers 14.3 mA/cm² above the band gap of 2.01 eV, of which a film 500 nm thick on a mirror, with no reflection at its front, absorbs 14.2. With only the radiative loss of a perfect absorber with that gap, a film's efficiency would be 22.3%. That is as uncertain as the absorption near the edge.", "The shift exceeds the gap that it corrects, so the strength of the absorption near the edge is uncertain. Where that absorption is strong, the index is uncertain too, even at long wavelengths. In a magnet one shift for all transitions is crude, and those within an ion's own shell, which colour many such crystals, are missing. With Pu, spin–orbit coupling could lower the edge by anything from almost nothing to about 1.2 eV, and no value from this spectrum is corrected for that. If p, d or f levels of Pu form a band edge, spin–orbit coupling mixes them, which can brighten a weak or forbidden transition, though not one that parity forbids. r²SCAN+rVV10 misplaces the f levels of Pu, so the transitions from or to them are unreliable.", "The remaining notes are on the crystal's structure and ground state.", "The ground state's moments on plutonium are the spins alone, without the orbital moments that spin–orbit coupling brings. The real moments on plutonium, and their order, may be quite different, or they may vanish.", "The magnetic order is undecided, since the lowest states are too close to rank with confidence."]}, "run_times": {"this_property": ["HSE06 single point with band energies, 2 runs (16 atoms, 16 k-points, bands at 5 k-points, spin-polarised): 4.2 to 7.0 min each on 16 vCPUs.", "PBEsol+U single point, 2 runs (16 atoms, 9 k-points, spin-polarised): 17 to 40 s each on 4 vCPUs (Intel Xeon).", "PBEsol+U search for the lowest filling of the orbitals (16 atoms, 9 k-points, spin-polarised, light settings): 36 s on 4 vCPUs (Intel Xeon).", "r²SCAN+rVV10 single point with independent-particle optics, 2 runs (16 atoms, 98 k-points, spin-polarised): 92 s (1 k-point for the optics, 67 empty bands) and 4.8 min (123 empty bands, k·p interpolation between the k-points) on 16 vCPUs.", "Together these used 4.8 vCPU-hours."]}}